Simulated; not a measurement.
{"formula": "TmPdIn", "space_group": "P-62m", "property": "orbital make-up of the electronic states", "method": {"name": "r²SCAN, with Löwdin's projections of the states", "program": "our DFT code", "known_error": "In our tests on 61 crystals, our DFT code and VASP agreed within 0.05 eV on a centre and 1 point on a share nine times in ten, but another choice of orbitals often changes a share by 10 to 60% of itself, and typically moves a centre by 0.1 eV, or by 0.3 for an early metal's d and 0.7 for a metal's p."}, "notes": ["Our DFT code projects the states on free atoms' orbitals, made orthogonal by Löwdin's method, and our own script averages over energy, so counts and shares are approximate.", "A shell's centre is the mean energy of the middle 80% of its filled states, over all its element's atoms, and its marks are the means around their 10% and 90% points. Its count includes its share of the bonds, so a formally empty shell has one too.", "Energies are from the Fermi level, and states are counted down to −12 eV, or −17 for Tm 5d, In 5s and In 5p. A shell may have gaps between its marks, so its centre is a mean and needn't be a level. Weight in a distant band can pull a mark far out, and the centre too.", "Densities of states are of both spins, and are converged to about 5%, except beside narrow peaks and in dips. Those at the Fermi level are averaged over about 0.1 eV, so beside a steep edge they take in its tail.", "The rest of the states lies in shells that aren't named, such as most elements' outer s, or in no orbital, as between the atoms. Most metals' empty p shells aren't projected on, so their neighbours' counts and shares take in part of that weight.", "The d shell of Tm is wide enough to take in part of the neighbours' states, so its weight in the filled states and at the Fermi level can be too high.", "These states are calculated without spin–orbit coupling, which would split In 5p.", "The remaining notes are on the crystal's structure and ground state.", "Tm is calculated as trivalent, with its 4f electrons held in the core, so their moment and levels are left out. Its PAW file is pslibrary's, regenerated with an added f projector that was set by agreement with VASP."], "caution": "The crystal's structure or ground state is in some doubt; see the notes after the results.", "structure": {"cell": {"a": 7.622, "c": 3.757}, "sites": [["Tm", "3f", 0.4071, 0, 0], ["Pd", "1a", 0, 0, 0], ["Pd", "2d", "1/3", "2/3", 0.5], ["In", "3g", 0.7387, 0, 0.5]], "relaxed_in": "r²SCAN", "starting_structure": "a calculated one from the Materials Project"}, "values": {"filled_shells": {"Tm 5d": {"electrons_per_atom": 2.0, "centre_eV": -2.38, "lower_mark_eV": -5.7, "upper_mark_eV": -0.2}, "Pd 4d": {"electrons_per_atom": 9.3, "centre_eV": -3.43, "lower_mark_eV": -4.3, "upper_mark_eV": -2.4}, "In 5s": {"electrons_per_atom": 1.1, "centre_eV": -5.93, "lower_mark_eV": -7.9, "upper_mark_eV": -1.8}, "In 5p": {"electrons_per_atom": 2.3, "centre_eV": -2.5, "lower_mark_eV": -5.6, "upper_mark_eV": -0.3}}, "states_at_the_fermi_level_per_eV_per_atom": 0.68, "mean_states_per_eV_per_atom_in_ranges_from_the_fermi_level": {"−1.5 to 0 eV": 0.51, "−0.3 to 0 eV": 0.65, "0 to 0.3 eV": 0.56, "0 to 1.5 eV": 0.38}, "shares_at_the_fermi_level_percent": {"Tm 5d": 46, "In 5p": 34, "Pd 4d": 8, "In 5s": 1, "the rest": 10}, "states_at_the_fermi_level_per_eV_per_atom_of_its_element": {"Tm 5d": 0.94, "Pd 4d": 0.16, "In 5s": 0.026, "In 5p": 0.7}}, "ground_state": {"method": "r²SCAN", "program": "our DFT code", "energy_above_hull_meV_per_atom": 0, "magnetic_order_without_4f_moments": "none"}, "notes_on_the_results": {"notes": ["Within 1.5 eV of the Fermi level the density of states, per eV and atom and averaged over about 0.1 eV, is highest (0.68) at −0.10 eV. It stays above half of that from −1.38 to +0.58 eV. Within 1.5 eV of the Fermi level it is lowest (0.24) at +1.00 eV.", "The remaining notes are on the crystal's structure and ground state.", "Learned potentials relaxed some other structures of this formula and put them higher, and DFT didn't calculate them, so one may still be lower."]}, "run_times": {"this_property": ["Our DFT code, r²SCAN single point with density of states (9 atoms, 360 k-points, 1,800-point k-mesh for the density of states): 36 s on 16 vCPUs (AMD EPYC)."]}}